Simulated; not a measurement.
{"formula": "Y5SbTe4", "space_group": "I4/mmm", "property": "relaxed structure and formation energy", "method": {"name": "r²SCAN+rVV10", "program": "dft", "known_error": "On compounds with a large volume per atom in our tests, it missed measured formation enthalpies by 0.06 eV per atom and volumes by 1.7% on average. Its competing phases and elements may have used any of our builds. Put on one zero, their energies agreed within 0.13 meV per atom in nine of ten, but about one magnetic run in fifty ended in another state."}, "notes": ["A learned potential took the relaxation's first steps, and DFT finished it. No distortion of lower symmetry was looked for, except any that an order of spins or orbitals brings, so the crystal may be unstable against one.", "The values with spin–orbit coupling rest on a further run, with no atom moved. All the others leave it out.", "The hull is built from a list of measured and predicted phases of these elements, in the same method. Most of those were relaxed by a learned potential and then loosely by DFT, which in a few left the potential's cell as it was.", "In our tests the cohesive energies of 22 transition metals missed by 0.4 eV per atom on average, and a compound carries its elements' errors in proportion.", "The states at the Fermi level are averaged over about 0.1 eV.", "A label such as Y1 counts that element's sites, in the structure's order.", "The formation energy is relative to hcp Y (ferromagnetic in r²SCAN+rVV10, unlike the real metal; the moments lower that metal by about 40 meV per Y atom), rhombohedral Sb and trigonal Te.", "Our list of phases has no other structure of this formula, so none was compared."], "structure": {"cell": {"a": 4.305, "c": 31.462}, "sites": [["Y", "2a", 0, 0, 0], ["Y", "4e", 0, 0, 0.2098], ["Y", "4e", 0, 0, 0.4062], ["Sb", "2b", 0, 0, 0.5], ["Te", "4e", 0, 0, 0.1032], ["Te", "4e", 0, 0, 0.307]], "relaxed_in": "r²SCAN+rVV10", "before_relaxation": {"source": "a calculated one from the Alexandria database", "space_group": "I4/mmm", "cell": {"a": 4.352, "c": 31.238}, "sites": [["Y", "2a", 0, 0, 0], ["Y", "4e", 0, 0, 0.2063], ["Y", "4e", 0, 0, 0.4047], ["Sb", "2b", 0, 0, 0.5], ["Te", "4e", 0, 0, 0.1028], ["Te", "4e", 0, 0, 0.3043]]}}, "values": {"formation_energy_eV_per_atom": -1.536, "energy_above_hull_meV_per_atom": 22, "cohesive_energy_eV_per_atom": 4.99, "band_gap_eV": 0.0, "states_at_fermi_level_per_eV_per_atom": 0.45, "unenhanced_sommerfeld_coefficient_mJ_per_K2_per_mol_of_atoms": 1.05, "density_g_per_cm3": 6.13, "volume_Å3_per_atom": 29.16, "magnetic_order": "none", "formation_energy_with_spin_orbit_eV_per_atom": -1.529, "band_gap_with_spin_orbit_eV": 0.0, "states_at_fermi_level_with_spin_orbit_per_eV_per_atom": 0.45, "dimensions_of_bonding": 3, "is_polar": false, "nearest_neighbours_Å": {"Y–Sb": 2.95, "Y–Te": 3.06}, "neighbours": {"Y1": "4 Sb at 3.04 Å and 2 Te at 3.25 Å", "Y2": "6 Te (1 at 3.06, 4 at 3.09 and 1 at 3.35 Å) [YTe₆ octahedron, angles 80 to 100°]", "Y3": "1 Sb at 2.95 Å and 5 Te (4 at 3.06 and 1 at 3.12 Å)", "Sb": "6 Y (2 at 2.95 and 4 at 3.04 Å) [octahedron]", "Te1": "6 Y (4 at 3.06, 1 at 3.25 and 1 at 3.35 Å)", "Te2": "6 Y (1 at 3.06, 4 at 3.09 and 1 at 3.12 Å)"}, "shortest_distances_of_other_pairs_Å": {"Y–Y": 3.96}, "lowest_mixture_of_other_formulas": [{"formula": "YTe", "space_group": "P6_3/mmc", "share_of_atoms": 0.6, "formation_energy_eV_per_atom": -1.578, "structure_is_by_analogy": true}, {"formula": "Y2SbTe", "space_group": "R-3m", "share_of_atoms": 0.4, "formation_energy_eV_per_atom": -1.527, "structure_is_by_analogy": true}], "energy_above_that_mixture_meV_per_atom": 22}, "notes_on_the_results": {"notes": ["Through its 2 Te, Y1 shares corners with 10 Y (Y–Te–Y 84 to 180°). Through its 6 Te, Y2 shares edges with 12 Y, and corners with 6 Y (Y–Te–Y 160 to 180°). Through its 5 Te, Y3 shares edges with 8 Y, and corners with 9 Y (Y–Te–Y 84 to 180°). That count leaves out Sb.", "The YTe in the mixture lies 35 meV per atom below a measured form, which is in space group Fm-3m (COD 9008769).", "The relaxed crystal is itself among the listed phases, one from Alexandria.", "No lower state came from starting with parallel spins."]}, "run_times": {"relaxation_and_ground_state": ["The learned potential PET-MAD, first guess at the structure, which DFT may not use (10 atoms): 14 s on 4 vCPUs (AMD EPYC).", "r²SCAN+rVV10 single point, 5 runs (10 atoms): from 6 s (128 k-points, light settings) to 27 s (49 k-points, spin-polarised) on 4 vCPUs, summing to 77 s.", "r²SCAN+rVV10 relaxation (10 atoms, 144 k-points, 5 steps): 29 s on 4 vCPUs (AMD EPYC).", "r²SCAN+rVV10 single point with band energies (10 atoms, 243 k-points, bands at 91 k-points): 16 s on 4 vCPUs (AMD EPYC 9R45).", "r²SCAN+rVV10 single point with density of states (10 atoms, 81 k-points, 648-point k-mesh for the density of states): 18 s on 4 vCPUs (Intel Xeon 6975P-C).", "r²SCAN+rVV10+SOC single point with density of states (10 atoms, 81 k-points, 648-point k-mesh for the density of states): 28 s on 16 vCPUs (AMD EPYC).", "Together these used 18 vCPU-minutes."]}}